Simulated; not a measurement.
{"material": "amorphous SiO₂/largely crystalline HfO₂ with an oxide layer of 75% Nb and 25% Mg", "family": "dipole layers between amorphous silica and largely crystalline hafnia", "design": {"dopant": "Mg", "codopant": "Nb", "share": 75}, "added_cations_1e14_per_cm2": {"Mg": 1.81, "Nb": 5.44}, "method": "Learned potentials made this structure. NEP89 quenched the two films, and PET-MAD relaxed them, and then, with every mass set to 25 u, melted the middle of the stack at 5000 K, held it at 3200 K for 4.5 ps, cooled it to 1400 K in 9 ps and then to 100 K, and relaxed it. r²SCAN at 500 eV (PAW, Γ point, dipole correction) then relaxed it for up to 12 steps, towards 0.12 eV/Å. Atoms tagged 0 stayed where the potentials put them, and those tagged 2 moved as one body. The undoped stacks' and crystalline oxides' values were calculated beforehand in the DFT code, with the same PAW files. A threshold shift is the vacuum step of a blank, which is the same stack with a layer of HfO₂, less this stack's.", "check_against_measurements": "This method missed its check: for six elements, differences between mean shifts were 0.32 V off, where 0.25 was allowed and predicting no change gives 0.44. That supports a large change's direction, and not its size. The other quantities are unchecked. No measured shift was compared for Nb.", "limits": "There is no silicon channel, gate metal or fixed charge, and the layer was put at the interface by hand. The potentials have no explicit long-range electrostatics. PET-MAD's energies favour large dipoles more than r²SCAN's do, so it probably exaggerates differences between layers. The slab's free faces can set its gap. The melt's height is fixed by an assumed volume for each oxide, which the added thickness mostly repeats.", "note": "This is one small glass. Its step scatters from glass to glass by 0.6 to 1.2 V, depending on the layer, so only the mean of many is a prediction. A state's shares are as the DFT code divides it among the atoms, and another division would give other shares.", "zero_of_the_shifts": "The blank only adds HfO₂ to HfO₂, which should shift nothing, yet its vacuum step lies 0.26 ± 0.05 V from that of the stack with no layer, for an unknown cause. So the zero of these shifts is unsure by about that much, and those from the blank were mostly more negative than the measured ones. This layer's mean shift is negative from the blank and positive from the stack with no layer, so the calculation doesn't show which way it moves a threshold.", "threshold_shift_of_all_cells_V": {"mean": -0.23, "standard_error": 0.07, "cells": 128, "mean_from_the_stack_with_no_layer": 0.035}, "r2SCAN": {"vacuum_step_hafnia_less_silica_eV": -1.327, "slab_gap_eV": 3.41, "highest_filled_state_shares": {"O": 0.95, "Si": 0.0, "Hf": 0.05, "Nb": 0.0, "Mg": 0.0}, "lowest_empty_state_shares": {"O": 0.32, "Si": 0.01, "Hf": 0.02, "Nb": 0.65, "Mg": 0.0}, "threshold_shift_V": -0.568, "largest_force_left_eV_per_angstrom": 0.185, "dopants": {"Mg": {"effective_coordination_number": 5.06, "oxygen_bond_angstrom": 2.025, "share_of_its_oxygens_on_Si": 0.36, "share_of_its_oxygens_on_Hf": 0.45}, "Nb": {"effective_coordination_number": 4.51, "oxygen_bond_angstrom": 1.918, "share_of_its_oxygens_on_Si": 0.25, "share_of_its_oxygens_on_Hf": 0.46}}, "Si_O_Si_bridges": 42, "oxygens_on_one_Si": 12, "O_O_bonds": 0}, "structure_from_the_learned_potentials": {"cell_angstrom": [10.5, 10.5, 29.0], "elements": "O O O O Si Si O Si Si Si Si O O Si O O O O Si O O O Si O O O Si Si O Si Si Si Si O O O O Si O O O Si O Si O O O O Si O O O O O O Si Si O Si O O O O O Si O O O O Si O O Hf O O O O O O O O O O O O O O Hf O Hf O Hf O O Hf O O O O O Hf Hf O Hf O O O O O Hf O Hf Hf Hf O Hf O Hf O Hf O O O O O O Hf Hf Hf O Hf O O O Hf Hf Hf O O O O Hf Hf O O O O Nb O Nb Mg Mg O O O O Nb O Nb O O O Nb O O Nb O O O", "tags": "1110011010111111010010010010010001010111011110111000001101001110101001011121111211222112221122121211212122222221122212121212111222121121211211121111111111111111111111111", "positions_angstrom": [[2.219, 4.381, 10.867], [6.11, 2.467, 10.982], [3.947, 2.211, 12.357], [1.158, 9.436, 7.083], [10.282, 9.322, 7.889], [7.18, 7.404, 11.689], [6.058, 3.033, 13.534], [3.871, 9.848, 6.397], [3.331, 5.445, 11.482], [7.702, 5.45, 6.349], [3.476, 0.336, 9.245], [2.458, 6.368, 12.486], [0.726, 6.398, 10.441], [5.921, 0.087, 16.391], [0.584, 1.031, 18.231], [2.696, 5.921, 16.697], [6.388, 6.367, 6.15], [10.169, 0.01, 11.588], [8.786, 3.986, 8.742], [4.925, 8.612, 6.227], [10.328, 4.39, 9.126], [4.45, 1.598, 8.719], [5.206, 7.167, 6.91], [8.176, 8.596, 11.144], [5.641, 7.363, 8.475], [8.546, 9.056, 5.309], [3.665, 0.633, 12.089], [4.771, 2.083, 7.206], [7.656, 3.997, 5.614], [1.193, 5.008, 9.726], [1.164, 9.407, 5.471], [3.706, 4.853, 7.806], [9.131, 0.048, 5.712], [4.982, 4.863, 8.866], [3.899, 6.18, 6.87], [8.216, 3.388, 10.096], [9.299, 10.493, 7.342], [7.712, 2.124, 10.97], [7.847, 6.299, 16.132], [4.508, 10.437, 13.266], [9.624, 7.906, 7.429], [8.996, 9.906, 10.631], [2.092, 0.444, 12.286], [8.251, 9.592, 15.086], [4.197, 0.03, 10.678], [0.422, 7.996, 5.063], [1.875, 0.276, 9.748], [6.733, 6.312, 10.551], [5.386, 6.262, 9.635], [3.931, 3.467, 6.974], [6.352, 2.299, 7.073], [4.395, 0.877, 6.162], [0.125, 0.099, 5.006], [2.744, 9.601, 5.212], [9.224, 8.294, 15.031], [1.21, 10.179, 11.175], [9.46, 7.758, 5.793], [1.447, 8.603, 11.483], [7.792, 2.586, 6.42], [8.871, 6.288, 5.573], [7.816, 6.655, 12.986], [8.309, 2.133, 12.451], [7.011, 9.174, 14.126], [8.246, 1.367, 5.43], [5.258, 3.168, 12.143], [8.867, 2.793, 7.631], [4.637, 4.641, 11.994], [2.251, 5.004, 8.504], [7.91, 5.144, 7.954], [1.112, 7.078, 11.886], [3.472, 9.816, 7.985], [10.044, 9.375, 9.472], [1.85, 2.562, 18.871], [5.315, 5.869, 16.8], [1.467, 9.565, 23.992], [10.455, 3.997, 17.95], [5.75, 8.07, 12.112], [0.149, 2.458, 15.36], [3.254, 7.999, 18.269], [6.709, 6.067, 23.994], [3.171, 9.534, 20.307], [2.789, 1.228, 14.741], [1.781, 7.815, 22.175], [9.525, 9.57, 23.942], [9.521, 6.074, 23.949], [8.754, 0.55, 14.719], [8.342, 2.665, 20.193], [5.562, 0.817, 23.563], [4.312, 4.324, 21.982], [8.154, 6.07, 22.472], [5.615, 5.933, 19.61], [4.6, 7.793, 19.843], [4.312, 0.817, 21.976], [7.037, 4.319, 22.179], [7.119, 2.563, 18.424], [7.036, 0.818, 22.178], [2.915, 4.382, 18.705], [4.268, 6.077, 23.94], [8.501, 6.11, 20.435], [5.23, 3.532, 17.874], [5.566, 4.319, 23.566], [4.518, 0.738, 19.877], [7.036, 7.819, 22.181], [4.618, 4.207, 19.874], [1.785, 0.817, 22.174], [9.564, 0.818, 21.988], [9.523, 2.568, 23.943], [6.71, 9.569, 23.994], [1.782, 4.321, 22.169], [2.9, 9.566, 22.458], [4.268, 9.57, 23.931], [9.767, 0.906, 19.865], [1.792, 9.643, 18.562], [0.319, 0.817, 23.569], [9.563, 4.321, 21.989], [5.561, 7.818, 23.567], [0.36, 2.684, 20.203], [0.32, 4.318, 23.57], [8.444, 9.502, 20.347], [0.317, 7.816, 23.573], [5.747, 2.441, 20.004], [1.466, 6.063, 23.993], [0.688, 7.869, 18.324], [1.466, 2.57, 23.986], [5.876, 7.98, 18.098], [3.223, 2.512, 20.384], [7.795, 2.356, 14.359], [2.902, 6.068, 22.461], [8.152, 9.569, 22.47], [4.269, 2.569, 23.93], [9.508, 4.415, 19.849], [6.71, 2.568, 23.99], [3.142, 6.302, 20.305], [5.737, 9.571, 20.085], [8.154, 2.568, 22.469], [9.779, 7.735, 19.868], [2.901, 2.57, 22.456], [0.428, 5.906, 19.85], [8.256, 0.815, 18.518], [9.564, 7.815, 21.988], [8.332, 7.733, 18.409], [1.984, 6.327, 18.588], [7.253, 9.478, 18.718], [4.311, 7.817, 21.978], [4.852, 9.518, 15.872], [8.671, 4.29, 14.461], [10.425, 5.62, 15.589], [6.971, 6.268, 17.726], [1.618, 9.961, 16.516], [9.773, 3.887, 16.151], [4.22, 7.626, 16.514], [4.522, 2.032, 14.448], [6.104, 1.35, 15.421], [5.797, 0.601, 17.957], [0.379, 9.665, 20.016], [3.075, 0.84, 18.499], [3.889, 4.426, 16.691], [10.465, 6.839, 13.022], [9.161, 6.457, 14.399], [7.782, 4.597, 18.452], [8.137, 2.871, 16.518], [8.007, 0.652, 10.283], [5.216, 8.745, 13.797], [4.311, 7.416, 14.537], [2.386, 2.787, 16.87], [1.588, 1.248, 16.0], [7.393, 9.749, 16.529], [3.996, 6.533, 10.45], [4.023, 3.823, 15.046]]}, "structure_after_r2SCAN": {"cell_angstrom": [10.5, 10.5, 29.0], "elements": "O O O O Si Si O Si Si Si Si O O Si O O O O Si O O O Si O O O Si Si O Si Si Si Si O O O O Si O O O Si O Si O O O O Si O O O O O O Si Si O Si O O O O O Si O O O O Si O O Hf O O O O O O O O O O O O O O Hf O Hf O Hf O O Hf O O O O O Hf Hf O Hf O O O O O Hf O Hf Hf Hf O Hf O Hf O Hf O O O O O O Hf Hf Hf O Hf O O O Hf Hf Hf O O O O Hf Hf O O O O Nb O Nb Mg Mg O O O O Nb O Nb O O O Nb O O Nb O O O", "tags": "1110011010111111010010010010010001010111011110111000001101001110101001011121111211222112221122121211212122222221122212121212111222121121211211121111111111111111111111111", "positions_angstrom": [[2.198, 4.397, 10.871], [6.182, 2.42, 11.019], [4.237, 2.072, 12.621], [1.158, 9.436, 7.083], [10.282, 9.322, 7.889], [7.246, 7.407, 11.762], [6.256, 3.278, 13.536], [3.871, 9.848, 6.397], [3.347, 5.421, 11.479], [7.702, 5.45, 6.349], [3.493, 0.34, 9.266], [2.532, 6.375, 12.506], [0.82, 6.482, 10.456], [6.219, 0.381, 16.498], [0.99, 1.438, 18.46], [3.045, 6.316, 16.942], [6.388, 6.367, 6.15], [10.212, -0.029, 11.62], [8.786, 3.986, 8.742], [4.925, 8.612, 6.227], [10.31, 4.465, 9.15], [4.45, 1.598, 8.719], [5.206, 7.167, 6.91], [8.232, 8.573, 11.156], [5.641, 7.363, 8.475], [8.546, 9.056, 5.309], [3.681, 0.605, 12.195], [4.771, 2.083, 7.206], [7.656, 3.997, 5.614], [1.195, 5.061, 9.731], [1.164, 9.407, 5.471], [3.706, 4.853, 7.806], [9.131, 0.048, 5.712], [4.992, 4.876, 8.866], [3.899, 6.18, 6.87], [8.244, 3.376, 10.096], [9.299, 10.493, 7.342], [7.79, 2.118, 10.999], [8.195, 6.512, 16.343], [4.163, 10.088, 13.326], [9.624, 7.906, 7.429], [9.048, 9.88, 10.65], [2.082, 0.688, 12.254], [8.445, 9.875, 15.088], [4.194, 0.083, 10.731], [0.422, 7.996, 5.063], [1.892, 0.305, 9.744], [6.739, 6.34, 10.61], [5.416, 6.268, 9.65], [3.931, 3.467, 6.974], [6.352, 2.299, 7.073], [4.395, 0.877, 6.162], [0.125, 0.099, 5.006], [2.744, 9.601, 5.212], [9.346, 8.521, 14.996], [1.269, 10.261, 11.205], [9.46, 7.758, 5.793], [1.624, 8.701, 11.52], [7.792, 2.586, 6.42], [8.871, 6.288, 5.573], [7.946, 6.711, 13.062], [8.418, 2.214, 12.466], [7.172, 9.577, 14.124], [8.246, 1.367, 5.43], [5.387, 3.158, 12.187], [8.867, 2.793, 7.631], [4.599, 4.536, 11.971], [2.251, 5.004, 8.504], [7.91, 5.144, 7.954], [1.242, 7.174, 11.89], [3.472, 9.816, 7.985], [10.07, 9.371, 9.473], [2.268, 2.968, 19.098], [5.665, 6.229, 17.132], [1.884, 9.992, 24.209], [10.621, 4.36, 18.075], [5.872, 8.095, 12.279], [0.43, 2.695, 15.64], [3.652, 8.406, 18.518], [7.126, 6.493, 24.211], [3.58, 9.966, 20.534], [3.098, 1.544, 14.978], [2.198, 8.241, 22.392], [9.942, 9.996, 24.159], [9.938, 6.501, 24.166], [9.019, 0.832, 14.788], [8.74, 3.033, 20.399], [5.979, 1.244, 23.78], [4.729, 4.751, 22.199], [8.571, 6.497, 22.689], [5.993, 6.342, 19.873], [5.011, 8.201, 20.07], [4.728, 1.244, 22.194], [7.454, 4.746, 22.396], [7.479, 2.924, 18.585], [7.453, 1.245, 22.395], [3.295, 4.797, 18.953], [4.684, 6.504, 24.157], [8.877, 6.531, 20.633], [5.548, 3.867, 18.088], [5.982, 4.745, 23.783], [4.921, 1.14, 20.091], [7.452, 8.245, 22.398], [5.028, 4.59, 20.089], [2.202, 1.244, 22.392], [9.981, 1.245, 22.205], [9.94, 2.995, 24.16], [7.127, 9.995, 24.211], [2.199, 4.748, 22.386], [3.316, 9.993, 22.675], [4.685, 9.996, 24.148], [10.149, 1.327, 20.066], [2.189, 10.042, 18.828], [0.736, 1.243, 23.786], [9.98, 4.748, 22.206], [5.978, 8.244, 23.784], [0.756, 3.127, 20.385], [0.737, 4.744, 23.787], [8.824, 9.901, 20.524], [0.734, 8.242, 23.79], [6.155, 2.821, 20.207], [1.883, 6.49, 24.21], [1.084, 8.291, 18.59], [1.883, 2.997, 24.203], [6.267, 8.361, 18.314], [3.638, 2.92, 20.602], [8.009, 2.594, 14.37], [3.319, 6.495, 22.678], [8.569, 9.995, 22.688], [4.686, 2.996, 24.148], [9.854, 4.809, 20.043], [7.127, 2.995, 24.207], [3.523, 6.74, 20.54], [6.146, 9.996, 20.259], [8.571, 2.995, 22.686], [10.147, 8.149, 20.075], [3.318, 2.996, 22.673], [0.785, 6.27, 20.002], [8.654, 1.199, 18.678], [9.981, 8.242, 22.205], [8.729, 8.126, 18.573], [2.378, 6.74, 18.836], [7.644, 9.875, 18.861], [4.728, 8.244, 22.196], [5.14, 9.797, 16.026], [8.91, 4.457, 14.523], [10.655, 5.84, 15.58], [7.36, 6.637, 17.959], [1.993, 10.313, 16.779], [9.994, 4.157, 16.284], [4.593, 7.977, 16.781], [4.758, 2.441, 14.647], [6.347, 1.614, 15.467], [6.173, 0.953, 18.058], [0.772, 10.098, 20.264], [3.476, 1.257, 18.702], [4.232, 4.812, 16.916], [10.587, 7.01, 13.029], [9.35, 6.66, 14.44], [8.06, 4.945, 18.714], [8.337, 3.203, 16.657], [8.067, 0.642, 10.337], [5.406, 8.846, 13.958], [4.755, 7.483, 14.861], [2.734, 3.205, 17.081], [1.934, 1.594, 16.282], [7.694, 10.046, 16.597], [4.036, 6.522, 10.482], [4.413, 4.228, 15.27]]}, "run_times": ["melt and quench of 2 cells with the learned potential PET-MAD, 64 runs (169 atoms): 3,470 to 7,090 s each on 4 vCPUs (AMD EPYC, Intel Xeon).", "r²SCAN relaxation, 128 runs (169 atoms): 114 to 1,054 s each on 16 vCPUs (AMD EPYC, Intel Xeon).", "HSE06 single point, 4 runs (169 atoms): 475 to 845 s each on 16 vCPUs (AMD EPYC, Intel Xeon)."]}